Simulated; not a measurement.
{"formula": "CuAl2", "space_group": "I4/mcm", "property": "phonon spectrum", "method": {"name": "harmonic phonons by finite displacements in r²SCAN", "program": "The DFT code for the forces and phonopy 4.13 for the interpolation, with our own scripts for the force constants and sums", "known_error": "In our tests on crystals that r²SCAN makes metals without moments, the entropy at 298 K was typically 2% from the measured one and at worst 13% too low (13 crystals), the highest optical frequency at Γ, without any longitudinal shift, typically 4% and at worst 14% (14), and the zone's boundary wasn't tested."}, "notes": ["The force constants are from frozen waves at 4 distinct wavevectors, on a superlattice that is at least 9 Å across.", "The electrons are smeared by 0.15 eV, which weakens any anomaly that comes from the Fermi surface.", "On a superlattice under 10 Å across the displacements may be off by 5% or more, since it has few of the long waves on which they rest.", "The sums over the modes are given whether or not the crystal survives to each temperature, and leave out anharmonicity, thermal expansion and the electrons' part.", "The k-points can move a metal's low modes far: in our tests a denser mesh raised one by half in one metal, and made a large imaginary one real in another.", "An instability that the Fermi surface causes between the calculated wavevectors could be missed, as could a weak one to a uniform strain.", "The Debye temperature is that of a Debye spectrum with the same mean frequency, and can lie far from the usual one, which rests on the sound waves.", "The dispersion's lines are in the reciprocal axes of the conventional cell, and run from Γ up to the wave that doubles the primitive cell. A point with * is interpolated, which is least sure for the lowest branches, and can make a real mode imaginary. On a superlattice under 10 Å across, a low mode with * can be off by half or more, as one was in our test of HfVGe.", "Wavevectors q are in the reciprocal axes of the conventional cell.", "The remaining notes are on the crystal's structure and ground state.", "A real form can lie above another if it is made at high pressure or temperature. DFT can also misrank two forms, as r²SCAN puts rutile above anatase, and hcp Co above bcc."], "structure": {"cell": {"a": 5.997, "c": 4.805}, "sites": [["Cu", "4a", 0, 0, 0.25], ["Al", "8h", 0.1593, 0.6593, 0]], "relaxed_in": "r²SCAN", "starting_structure": "a measured one from the Crystallography Open Database"}, "values": {"has_imaginary_modes": false, "highest_frequency_cm-1": 333, "optical_frequencies_at_gamma_cm-1": [148, 148, 150, 150, 190, 201, 223, 260, 270, 270, 280, 294, 305, 305, 333], "frequencies_at_zone_boundary_cm-1": {"q = (1/2, 1/2, 0)": [87, 87, 129, 146, 149, 174, 177, 177, 198, 238, 245, 256, 266, 276, 287, 288, 304, 325], "q = (1/2, 0, 1/2)": [110, 110, 134, 134, 156, 156, 194, 194, 217, 217, 245, 245, 266, 266, 284, 284, 305, 305], "q = (0, 0, 1)": [119, 119, 139, 139, 141, 180, 180, 202, 202, 223, 232, 249, 252, 270, 278, 278, 292, 300]}, "dispersion_cm-1": {"(ζ, 0, 0)": {"ζ = 0": [0, 0, 0, 148, 148, 150, 150, 190, 201, 223, 260, 270, 270, 280, 294, 305, 305, 333], "ζ = 1/4*": [48, 48, 84, 147, 150, 150, 151, 185, 199, 227, 260, 266, 273, 274, 288, 301, 305, 332], "ζ = 1/2*": [87, 88, 131, 145, 148, 158, 162, 181, 195, 238, 254, 258, 262, 277, 277, 289, 301, 326], "ζ = 3/4*": [111, 120, 125, 140, 146, 180, 182, 186, 191, 238, 240, 251, 259, 273, 274, 276, 296, 312], "ζ = 1": [119, 119, 139, 139, 141, 180, 180, 202, 202, 223, 232, 249, 252, 270, 278, 278, 292, 300]}, "(ζ, ζ, 0)": {"ζ = 0": [0, 0, 0, 148, 148, 150, 150, 190, 201, 223, 260, 270, 270, 280, 294, 305, 305, 333], "ζ = 1/8*": [28, 34, 64, 147, 150, 150, 151, 187, 200, 225, 260, 269, 271, 276, 291, 303, 304, 332], "ζ = 1/4*": [55, 62, 121, 142, 149, 150, 158, 181, 199, 230, 259, 264, 267, 273, 288, 301, 302, 331], "ζ = 3/8*": [77, 81, 134, 147, 149, 161, 170, 178, 198, 236, 251, 257, 266, 275, 287, 293, 302, 327], "ζ = 1/2": [87, 87, 129, 146, 149, 174, 177, 177, 198, 238, 245, 256, 266, 276, 287, 288, 304, 325]}, "(0, 0, ζ)": {"ζ = 0": [0, 0, 0, 148, 148, 150, 150, 190, 201, 223, 260, 270, 270, 280, 294, 305, 305, 333], "ζ = 1/4*": [47, 47, 115, 139, 139, 160, 160, 190, 211, 216, 259, 259, 261, 283, 285, 301, 301, 325], "ζ = 1/2*": [89, 89, 130, 130, 166, 166, 190, 194, 204, 237, 237, 238, 259, 268, 284, 292, 292, 310], "ζ = 3/4*": [119, 119, 125, 125, 156, 173, 173, 211, 216, 216, 228, 253, 261, 272, 282, 282, 283, 298], "ζ = 1": [119, 119, 139, 139, 141, 180, 180, 202, 202, 223, 232, 249, 252, 270, 278, 278, 292, 300]}}, "density_of_states": {"bin_width_cm-1": 20, "percent_of_modes": [0, 0, 1, 1, 3, 6, 8, 12, 6, 8, 6, 7, 9, 13, 12, 7, 2]}, "mean_frequency_cm-1": 211, "mean_frequency_by_element_cm-1": {"Cu": 178, "Al": 227}, "debye_temperature_of_the_mean_frequency_K": 405, "widest_gap_cm-1": 0, "zero_point_energy_meV_per_atom": 39.2, "vibrational_free_energy_meV_per_atom": {"50 K": 39, "100 K": 37, "200 K": 23, "298 K": 0, "600 K": -114, "1000 K": -324}, "vibrational_entropy_J_per_K_mol_atoms": {"50 K": 1.4, "100 K": 6.9, "200 K": 18.6, "298 K": 27.3, "600 K": 43.9, "1000 K": 56.5}, "isochoric_heat_capacity_J_per_K_mol_atoms": {"50 K": 4.0, "100 K": 12.6, "200 K": 20.4, "298 K": 22.7, "600 K": 24.4, "1000 K": 24.7}, "isochoric_specific_heat_at_298_K_J_per_g_K": 0.58, "mean_on_site_force_constant_N_per_m": {"Cu": 136, "Al": 89}, "rms_displacement_along_one_axis_at_298_K_Å": {"Cu": 0.079, "Al": 0.093}, "rms_displacement_along_one_axis_at_0_K_Å": {"Cu": 0.042, "Al": 0.056}, "rms_displacement_by_axis_at_298_K_Å": {"Cu": {"c": 0.068, "perpendicular to c": 0.085}, "Al": {"c": 0.092, "perpendicular to c": 0.094}}}, "measured": ["Measured: Debye temperature 402 K (single crystal, from elastic constants, pulse-echo-overlap elastic constants at 4.2 K).", "Measured: heat capacity 24.52 J/(K·mol of atoms) (290 to 373 K, mean over 17-100 C).", "Measured: heat capacity 73.56 J/(mol K) (290 to 373 K, mean over 17-100 C)."], "ground_state": {"method": "r²SCAN", "program": "dft", "energy_above_hull_meV_per_atom": 52, "magnetic_order": "none"}, "notes_on_the_results": {"notes": ["The zone's boundary is listed only where a wave doubles the cell. The softest mode there has 64% of its kinetic energy on Cu and 36% on Al, and moves the atoms mostly along c. Al moves furthest.", "The spectrum has no gap wider than 6 cm⁻¹.", "The remaining notes are on the crystal's structure and ground state.", "The crystal lies 52 meV per atom above another structure of this formula, one from the Materials Project in space group Fm-3m."]}, "run_times": {"this_property": ["r²SCAN single point (6 atoms, 10×10×10 k-mesh): 5 s on 4 vCPUs (AMD EPYC).", "r²SCAN single point, 14 runs: from 8 s (6 atoms, 10×10×10 k-mesh) to 42 s (12 atoms, 500 k-points) on 16 vCPUs, summing to 4.9 min.", "phonopy, phonon spectrum and thermal properties from given force constants (6 atoms): 2 s on 4 vCPUs (AMD EPYC).", "phonopy, phonon density of states from given force constants (6 atoms): 2 s on 4 vCPUs (AMD EPYC).", "phonopy, phonon dispersion from given force constants (6 atoms): 1 s on 4 vCPUs (AMD EPYC).", "Together these used 80 vCPU-minutes."]}}